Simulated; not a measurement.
{"formula": "C4H6MnN6O3", "space_group": "P2_1/c", "property": "electric field gradients and quadrupole couplings", "method": {"name": "r²SCAN+rVV10", "program": "dft", "known_error": "In our tests on 74 crystals, none a known magnet or with a U, 83 quadrupole couplings lay typically 10% from the measured ones, but small ones can be far off, and in four salts with nearly degenerate d orbitals Fe's Mössbauer splittings were mostly 1.6 to 3 times too large."}, "notes": ["The gradients are for atoms at rest. Vzz is the tensor's principal value of largest size. A coupling is the size of eQVzz/h, for the isotope's tabulated quadrupole moment Q (Stone, IAEA, INDC(NDS)-0833, 2021). A site's number counts its element's sites in the structure's order.", "The gradients are those of the magnetic state, whose order, uneven filling of the orbitals or slight distortion can give a site a gradient or an asymmetry that the structure's symmetry forbids. Where it makes a site's atoms differ, the largest is given. An NQR line leaves out the hyperfine field of that order, which would split it.", "Our tests had no ²H, and no ¹⁴N in a molecule. Where water or a CH₃, NH₃ or NH₄ group turns, a measured coupling is an average, and can be far smaller.", "The remaining notes are on the crystal's structure and ground state.", "Without a U, the gap in r²SCAN+rVV10 of a compound with moments on an open d shell can be several times too narrow.", "r²SCAN+rVV10 can choose the wrong magnetic order, or give one to a crystal that really has none."], "caution": "Some of these results are doubtful; see the notes after them.", "structure": {"cell": {"a": 7.406, "b": 11.062, "c": 12.046, "beta": 118.79}, "sites": [["Mn", "2a", 0, 0, 0], ["Mn", "2d", 0.5, 0, 0.5], ["C", "4e", 0.0696, 0.142, 0.3814], ["C", "4e", 0.1167, 0.1036, 0.7799], ["C", "4e", 0.1441, 0.2415, 0.6521], ["C", "4e", 0.2222, 0.6322, 0.1047], ["O", "4e", 0.339, 0.5422, 0.5885], ["O", "4e", 0.4784, 0.6602, 0.4449], ["O", "4e", 0.3847, 0.6017, 0.8216], ["N", "4e", 0.0448, 0.063, 0.8397], ["N", "4e", 0.1, 0.1709, 0.0907], ["N", "4e", 0.127, 0.6546, 0.1686], ["N", "4e", 0.2001, 0.1408, 0.714], ["N", "4e", 0.2474, 0.134, 0.4187], ["N", "4e", 0.3206, 0.6145, 0.0543], ["H", "4e", 0.3719, 0.6958, 0.3674], ["H", "4e", 0.3775, 0.598, 0.5397], ["H", "4e", 0.2358, 0.5907, 0.7709], ["H", "4e", 0.4015, 0.035, 0.0836], ["H", "4e", 0.5683, 0.0833, 0.7397], ["H", "4e", 0.5713, 0.7274, 0.4885]], "relaxed_in": "r²SCAN+rVV10", "starting_structure": "a measured one from the Crystallography Open Database"}, "values": {"sites": {"Mn1": {"Vzz_1e21_V_per_m2": -4.21, "asymmetry": 0.91, "Vzz_axis": "towards a neighbouring N", "isotope": "55Mn", "quadrupole_coupling_size_MHz": 33.6, "highest_NQR_line_MHz": 9.02}, "Mn2": {"Vzz_1e21_V_per_m2": -2.48, "asymmetry": 0.52, "Vzz_axis": "towards a neighbouring N", "isotope": "55Mn", "quadrupole_coupling_size_MHz": 19.8, "highest_NQR_line_MHz": 5.68}, "C1": {"Vzz_1e21_V_per_m2": -2.94, "asymmetry": 0.07}, "C2": {"Vzz_1e21_V_per_m2": -2.93, "asymmetry": 0.25}, "C3": {"Vzz_1e21_V_per_m2": -2.73, "asymmetry": 0.16}, "C4": {"Vzz_1e21_V_per_m2": -2.77, "asymmetry": 0.15}, "O1": {"Vzz_1e21_V_per_m2": -11.8, "asymmetry": 0.83, "isotope": "17O", "quadrupole_coupling_size_MHz": 7.3, "highest_NQR_line_MHz": 1.99}, "O2": {"Vzz_1e21_V_per_m2": -13.4, "asymmetry": 0.85, "isotope": "17O", "quadrupole_coupling_size_MHz": 8.31, "highest_NQR_line_MHz": 2.25}, "O3": {"Vzz_1e21_V_per_m2": -13.1, "asymmetry": 0.78, "isotope": "17O", "quadrupole_coupling_size_MHz": 8.13, "highest_NQR_line_MHz": 2.23}, "N1": {"Vzz_1e21_V_per_m2": 2.47, "asymmetry": 1.0, "isotope": "14N", "quadrupole_coupling_size_MHz": 1.22, "highest_NQR_line_MHz": 1.22}, "N2": {"Vzz_1e21_V_per_m2": -2.64, "asymmetry": 0.86, "isotope": "14N", "quadrupole_coupling_size_MHz": 1.3, "highest_NQR_line_MHz": 1.26}, "N3": {"Vzz_1e21_V_per_m2": 7.85, "asymmetry": 0.41, "isotope": "14N", "quadrupole_coupling_size_MHz": 3.88, "highest_NQR_line_MHz": 3.31}, "N4": {"Vzz_1e21_V_per_m2": 7.85, "asymmetry": 0.38, "isotope": "14N", "quadrupole_coupling_size_MHz": 3.88, "highest_NQR_line_MHz": 3.28}, "N5": {"Vzz_1e21_V_per_m2": -2.7, "asymmetry": 0.92, "isotope": "14N", "quadrupole_coupling_size_MHz": 1.34, "highest_NQR_line_MHz": 1.31}, "N6": {"Vzz_1e21_V_per_m2": -2.97, "asymmetry": 0.86, "isotope": "14N", "quadrupole_coupling_size_MHz": 1.47, "highest_NQR_line_MHz": 1.42}, "H1": {"Vzz_1e21_V_per_m2": 4.01, "asymmetry": 0.08, "isotope": "2H", "quadrupole_coupling_size_MHz": 0.277, "highest_NQR_line_MHz": 0.214}, "H2": {"Vzz_1e21_V_per_m2": 3.27, "asymmetry": 0.1, "isotope": "2H", "quadrupole_coupling_size_MHz": 0.226, "highest_NQR_line_MHz": 0.175}, "H3": {"Vzz_1e21_V_per_m2": 3.65, "asymmetry": 0.13, "isotope": "2H", "quadrupole_coupling_size_MHz": 0.252, "highest_NQR_line_MHz": 0.197}, "H4": {"Vzz_1e21_V_per_m2": 3.19, "asymmetry": 0.11, "isotope": "2H", "quadrupole_coupling_size_MHz": 0.221, "highest_NQR_line_MHz": 0.171}, "H5": {"Vzz_1e21_V_per_m2": 3.63, "asymmetry": 0.09, "isotope": "2H", "quadrupole_coupling_size_MHz": 0.251, "highest_NQR_line_MHz": 0.194}, "H6": {"Vzz_1e21_V_per_m2": 3.67, "asymmetry": 0.12, "isotope": "2H", "quadrupole_coupling_size_MHz": 0.253, "highest_NQR_line_MHz": 0.198}}}, "ground_state": {"method": "r²SCAN+rVV10", "program": "dft", "energy_above_hull_meV_per_atom": 230, "magnetic_order": "antiferromagnetic"}, "notes_on_the_results": {"notes": ["By Löwdin's projections, Mn1's d orbitals hold 5.20 electrons, and dxy + dx²−y² − (dxz + dyz)/2 − dz² is −0.02, with z along the axis of Vzz; Mn2's d orbitals hold 5.20 electrons, and dxy + dx²−y² − (dxz + dyz)/2 − dz² is −0.01, with z along the axis of Vzz. These counts move charge from anions to cations, so they compare only between sites with like neighbours, and to about 0.03 electron. A positive imbalance makes Vzz more positive, but uneven p orbitals, which aren't counted, often outweigh it.", "Where the asymmetry is near 1, Vzz's sign and axis say little.", "The remaining notes are on the crystal's structure and ground state.", "The crystal's relaxation moved far from the starting structure.", "Its volume ends 8% smaller than in the measured structure from which it began. The calculation leaves out thermal and zero-point expansion."]}, "run_times": {"this_property": ["r²SCAN+rVV10 single point with electric field gradients (160 atoms, 3×3×3 k-mesh, spin-polarised): 18 min on 16 vCPUs (Intel Xeon).", "r²SCAN+rVV10 single point (160 atoms, 3×3×3 k-mesh, spin-polarised): 17 min on 16 vCPUs (AMD EPYC).", "Together these used 9.5 vCPU-hours."]}}